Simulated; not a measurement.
{"film": "amorphous In–Ga–Zn oxide (In:Ga:Zn = 10:1:1)", "defect": "one added H", "method": "Plane-wave PAW DFT in VASP 6.6.1, with the potentials In_d, Ga_d_GW, Zn, O and H, at 450 eV, in a periodic amorphous cell of about 72 metal atoms, made self-consistent at the one k-point (¼, ¼, ¼). Each run begins with a rough one in PBEsol, which in a charged cell gives a BRMIX warning, as it starts from neutral atoms. Every run is a single point at a structure that r²SCAN relaxed in our DFT code, in a cell that a learned potential had quenched. A defect's structure is a minimum from a search about one site. It needn't be the lowest there, nor its charge the stable one. The cell has one defect for about 100 O, and a uniform background cancels any charge. Its O are matched to the perfect film's by the least movement, which also names any vacant site, and a distance from the defect is from the nearest of that site and its H. r²SCAN and LAK are meta-GGAs, and HSE06 is a screened hybrid. A shift is a core electron's binding energy, as XPS sees it, less its element's mean in the perfect cell. An initial-state shift has no hole, and is that of the depth of r²SCAN's 1s level, for the metals too. A shift with the hole comes from the cost in total energy of taking an electron from one atom's O 1s, In 3d, Ga 2p or Zn 2p shell and out of the cell, while the valence electrons relax, without spin, and the atoms and the other core electrons are held. That cost less the 1s level's depth is set against its mean over eight O, or two atoms of that metal, drawn at random from the perfect cell, and the difference is added to the initial-state shift. A defect's cell is aligned with the perfect one on the levels of the half of the atoms that lie furthest from the defect. The atoms described are any hydroxyl's O, the nearest metal to any H on metal and, where electrons are trapped, the nearby metal or pair of metals whose spheres gain most s electrons in r²SCAN. Beside an H, those must also match the metals that hold the electrons in our DFT code. If that leaves no O or no metal, the most changed one is added, which is that within 4 Å whose 1s level the defect moves most, up or down. In, Ga and Zn count as bonded to O within 2.65, 2.35 and 2.5 Å, and to H within 2.45, 2.2 and 2.25, and H to O within 1.3.", "film's_making": "The film is modelled by 7 cubic, periodic and stoichiometric cells of 177 atoms, with no surface and no hydrogen of their own. A learned potential cooled each from a melt, at 30 K/ps from 1,900 to 700 K, at no pressure. Most compositions were cooled more slowly, but those like this one then tend to crystallise. 1 more of this film's cells was dropped for beginning to crystallise. r²SCAN relaxed the cells to zero pressure, though a cube keeps a shear stress of about 1 GPa, and aged them: it put a vacancy (neutral, and +2) or a proton at each O, or a hydride beside each metal atom, relaxed, undid that and relaxed again, and kept any form that was over 0.04 eV lower with no O–O or metal–metal bond. A wider search can still find lower ones. A sputtered or ALD film isn't made so, and its structure may differ.", "known_errors": "An initial-state shift can have the wrong sign beside a defect: in our first 450 or so defects, r²SCAN's hole added 0.4 to 1.0 eV at a hydroxyl, and took 0.3 to 1.0 eV from a metal with trapped electrons, 0.2 ± 0.1 from a hydride's metal and 0.1 ± 0.2 from an O beside a vacancy. Beside a charged defect that was alone, with no free carriers, the shifts would be roughly 0.2 eV higher for each positive charge and lower for each negative one, which can be 100% of them, and that isn't added. The few drawn atoms leave the zero of the shifts with a hole unsure by about 0.04 eV, or 8% of a shift of 0.5 eV. In five defects' cells, a cutoff of 600 eV or four k-points moved r²SCAN's shifts by at most 0.01 eV, or 2% of their mean size. Between gases, such shifts were within about 5% of those of PySCF with all electrons, though each metal had only two or three gases. No larger cell was tried, and no second code has repeated a film.", "lab_check": "Against hydroxyls' measured O 1s shifts in eight crystalline hydroxides and oxyhydroxides, r²SCAN's were 14% (0.16 eV) off on average, mostly too small, which passes our bar of 25%. LAK's and HSE06's were 12% off. In amorphous InGaZnO₄, ZnGa₂O₄ and ZnAl₂O₄, seven separations of O 1s from a metal's line, less the same in that metal's own oxide, were 92% (0.23 eV) off in r²SCAN, which misses that bar, though the sources themselves scatter by 0.1 to 0.3 eV. The shifts of metal–metal bonds in GaSe and InSe had the right sign and were 33% too small, but are too few for a test. No shift at a vacancy or a hydride was checked.", "series": "XPS shifts: added H atoms in amorphous In–Ga–Zn oxide (In:Ga:Zn = 10:1:1)", "cell": {"name": "cell 1, site 161", "atoms_with_no_defect": "In60 Ga6 Zn6 O105", "side_Å": 13.34, "film's_density_g/cm³": 6.57}, "charge": "−1", "hydrogen_is": "a hydroxyl", "atoms_within_4_Å_of_the_defect_or_described_below,_by_their_numbers_in_this_cell,_xyz_in_Å": "H 177: 0.00 0.00 0.00; O 161: -0.68 -0.53 0.44; O 111: 1.44 0.90 0.99; O 102: 1.00 -1.17 -1.67; In 29: -0.15 0.43 2.40; In 4: -2.44 0.56 -0.29; In 27: 0.06 -2.52 -0.21; In 7: 2.50 0.10 -0.79; O 176: -1.34 2.35 0.06; O 135: 1.35 1.70 -1.72; O 110: -1.67 1.06 -2.28; In 32: 0.14 0.48 -3.10; In 6: 1.01 3.05 -0.09; O 170: -3.44 -0.43 1.30; O 114: -1.53 -3.10 -1.41; O 78: -1.06 -1.12 3.41; O 126: -1.51 -3.17 1.36; O 106: -1.80 1.60 2.90; Ga 63: 2.60 1.74 2.31; O 175: -3.61 -0.82 -1.44", "about_this_form": ["In r²SCAN this form's highest filled level lies over the conduction edge or within 0.3 eV of it, so in a larger cell the band may take its electrons.", "Its H is bonded as at charge +1, and metals nearby trap the two further electrons. Except in Ga-rich films with no In, such forms nearly always lie over their site's form at +1 in HSE06, even with the Fermi level at the conduction edge.", "The film doesn't go back once this defect is undone, so its changes include a lasting rearrangement."], "atoms": [{"line": "O 1s of atom 161", "is": "a hydroxyl's O", "neighbours_(and_how_many_O_each_metal_has)": "In at 2.20 Å (5 O), In at 2.22 Å (6 O), In at 2.25 Å (5 O); H at 0.971 Å", "from_the_defect_Å": 0.97, "in_the_perfect_film": "In at 2.06 Å (5 O), In at 2.10 Å (6 O), In at 2.11 Å (5 O)", "moved_from_there_Å": 0.26, "initial-state_shift_in_r²SCAN_eV": 1.48, "of_which_the_change_from_the_perfect_film_eV": 1.74, "shift_with_the_hole_eV": {"r²SCAN": 2.2, "LAK": 2.33, "HSE06": 2.19}}, {"line": "In 3d of atom 7", "is": "a metal with a share of the trapped electrons", "neighbours": "O at 2.16, 2.18 and 2.22 Å; nearest metal In at 2.90 Å", "from_the_defect_Å": 2.62, "in_the_perfect_film": "O at 2.08, 2.13, 2.19, 2.20 and 2.21 Å; nearest metal In at 3.10 Å", "moved_from_there_Å": 0.7, "s_electrons_gained_in_r²SCAN": 0.23, "initial-state_shift_in_r²SCAN_eV": 0.64, "of_which_the_change_from_the_perfect_film_eV": 0.46, "shift_with_the_hole_eV": {"r²SCAN": -0.43, "LAK": -0.49, "HSE06": -0.61}}], "other_atoms_within_4_Å": {"columns": "the atom (and its neighbours), its distance from the defect in Å, its initial-state shift in r²SCAN, and the change in that from the perfect film, in eV", "rows": ["O 111 (In3Ga, was In2Ga) 1.96 0.29 0.46", "O 102 (In4) 2.27 0.30 0.17", "In 29 (5 O) 2.44 0.30 0.58", "In 4 (5 O) 2.53 0.54 0.42", "In 27 (6 O) 2.53 0.31 0.31", "O 176 (In4) 2.70 0.18 0.12", "O 135 (In4, was In3) 2.77 0.24 0.25", "O 110 (In4) 3.02 0.14 0.00", "In 32 (6 O, was 5 O) 3.14 0.07 0.00", "In 6 (7 O, was 6 O) 3.21 0.54 0.07", "O 170 (In4) 3.70 0.35 0.13", "O 114 (In4) 3.74 -0.18 0.14", "O 78 (In2Ga) 3.75 0.40 0.24", "O 126 (In4) 3.77 0.07 0.11", "O 106 (In3) 3.77 -0.09 0.31", "Ga 63 (5 O, was 4 O) 3.88 -0.01 0.21", "O 175 (In4) 3.97 -0.08 0.14"]}, "initial-state_shifts_in_r²SCAN_of_the_cell's_104_O_other_than_a_hydroxyl's": {"mean_change_from_the_perfect_film_of_the_11_within_4_Å_eV": 0.19, "greatest_eV": {"here": 0.72, "at_the_same_sites_in_the_perfect_film": 0.81}, "number_over_+0.8_eV": {"here": 0, "at_the_same_sites_in_the_perfect_film": 1}}, "rough_addition_to_the_shifts_beside_the_defect_if_it_were_alone,_with_no_background_or_free_carriers,_as_a_point_charge_in_the_film's_calculated_static_permittivity_eV": -0.17, "mean_seconds_for_one_hole_on_16_vCPUs,_with_the_last_two_starting_from_r²SCAN's_orbitals": {"the start in PBEsol": 296, "r²SCAN": 486, "LAK": 510, "HSE06": 3060}, "run_times": ["r²SCAN ground state, with core levels and field gradients, in VASP, 2 runs (177 to 178 atoms): 693 to 789 s each on 16 vCPUs (AMD EPYC).", "single points with a core hole in r²SCAN, then LAK, then HSE06, in VASP, 2 runs (178 atoms): 3,311 to 5,398 s each on 16 vCPUs (AMD EPYC, Intel Xeon).", "LAK ground state, with core levels and field gradients, in VASP (178 atoms): 973 s on 16 vCPUs (Intel Xeon).", "HSE06 ground state, with core levels and field gradients, in VASP (178 atoms): 3,434 s on 16 vCPUs (AMD EPYC)."]}